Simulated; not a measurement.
{"formula": "CoMn3N4", "space_group": "I-42m", "property": "plasma frequency and Fermi velocity", "method": {"name": "r²SCAN", "program": "The DFT code and BoltzTraP2 26.3.1", "known_error": "In our tests on 28 metals, its plasma frequencies missed the measured ones by 13% in the median and were mostly too high, most of all in the magnets Fe and FeSn, at 1.7 and 2.6 times the measured."}, "notes": ["BoltzTraP2 interpolated the bands from 1352 irreducible k-points. The sums over the Fermi surface are at 300 K, without spin–orbit coupling. The plasma frequency is Drude's, unscreened. All electrons are taken to have one mean free path λ, which isn't calculated. Correlations that make electrons heavier are left out.", "These are the figures of the magnetic order that is given, and can change much with that order.", "The remaining notes are on the crystal's structure and ground state.", "r²SCAN can give a metal moments that are too large, or that the real one lacks, and can choose the wrong order.", "r²SCAN's large moments on Mn made several metals' volumes over 5% too large in our tests.", "r²SCAN puts the magnetic metals Cr, Fe and Co too low in energy beside many of their compounds, so this crystal's energy above the hull may be too high."], "structure": {"cell": {"a": 4.422, "c": 8.905}, "sites": [["Co", "2a", 0, 0, 0], ["Mn", "2b", 0, 0, 0.5], ["Mn", "4d", 0, 0.5, 0.25], ["N", "8i", 0.2526, 0.2526, 0.377]], "relaxed_in": "r²SCAN", "starting_structure": "a calculated one from the Alexandria database"}, "values": {"plasma_frequency_eV": 2.53, "rms_fermi_velocity_1e5_m_per_s": 2.5, "resistivity_times_mean_free_path_1e-16_ohm_m2": 20.8, "lowest_plasma_frequency_eV": 2.41, "highest_plasma_frequency_eV": 2.59, "resistivity_times_mean_free_path_along_best_axis_1e-16_ohm_m2": 20.6, "resistivity_times_mean_free_path_along_worst_axis_1e-16_ohm_m2": 20.8, "spin_polarisation_of_current_percent": 98}, "ground_state": {"method": "r²SCAN", "program": "dft", "energy_above_hull_meV_per_atom": 93, "magnetic_order": "ferrimagnetic"}, "notes_on_the_results": {"notes": ["The plasma frequency is 2.59 eV in the ab plane and 2.41 along c, with a root mean square of 2.53.", "The resistivity times λ is 20.8 × 10⁻¹⁶ Ω m² in the ab plane and 20.6 along c, with a harmonic mean of 20.8.", "The mean plasma frequency is 2.52 eV for the majority spin and 0.23 eV for the minority spin, which add in squares. In these sums the two spins have 0.42 and 0.01 states per eV and atom, with root-mean-square velocities of 2.52 and 1.38 × 10⁵ m/s. With one relaxation time, the current's spin polarisation is 98%, in favour of the majority spin."]}, "run_times": {"this_property": ["r²SCAN single point with band energies, 6 runs (8 atoms, 1,024 k-points, spin-polarised): from 13 s (bands at 89 k-points) to 30 s (bands at 676 k-points) on 16 vCPUs (AMD EPYC), summing to 2.2 min.", "BoltzTraP2, band interpolation and Boltzmann transport, 3 runs (8 atoms, 8 bands): from 7 s (89 irreducible k-points) to 16 s (1,352 irreducible k-points) on 4 vCPUs (AMD EPYC), summing to 31 s.", "Together these used 38 vCPU-minutes."]}}